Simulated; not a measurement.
{"formula": "AuCrF6", "space_group": "R-3", "property": "lattice thermal conductivity", "of": {"temperature_K": 600}, "method": {"name": "the phonons' Boltzmann equation with three-phonon, four-phonon and isotope scattering but none by spins, and wave-like tunnelling between branches, on forces from r²SCAN+U", "program": "The DFT code, phono3py 4.13 and FourPhonon 1.3, with our own scripts for the force constants", "known_error": "In our test of r²SCAN near 300 K on 7 crystals with such strongly damped phonons, it was typically a factor of 1.4 from the measured value, and mostly too low. None of those was a metal or a magnet, or held hydrogen."}, "notes": ["The crystal is taken as perfectly ordered, and any mixing of its elements on one kind of site, as in a solid solution, would usually lower the conductivity, and greatly if their masses differ widely.", "The conductivity is a mean over directions, for the perfect lattice as it is at 0 K, whether or not that survives to this temperature.", "The force constants were fitted to the forces in 164 randomly displaced supercells, with Born charges found by perturbation theory with PBEsol+U, on the crystal as relaxed in that, with a U of 2.5 eV on Au and 2.8 eV on Cr.", "The forces are those of the ferrimagnetic state that was calculated, at 0 K. Heat that the spins carry is left out, and so is their scattering of phonons. That scattering would lower the lattice's part, above all where the spins are disordered. In our test at 300 K, MnF₂, MnO and MnTe, and NiO and Fe₂O₃ with a U, came out at 0.7 to 1.4 times their measured conductivities, but Cr₂O₃ at 3.4 times.", "The strongest bonds set the cubic forces' share, which says little of a loosely held atom.", "The carriers' medians are weighted by the heat that each mode carries, and that of the free path needn't be the product of the other two. These medians follow whichever modes still carry the heat, so more scattering can raise them.", "Branches are counted from the lowest at each wavevector.", "The phonons' mesh has 1,089 wavevectors, and a listed mode's share of the heat is that of all its equivalent wavevectors together. The modes nearest Γ also stand for the longer waves that the mesh misses, so their shares, and those of the lowest frequencies, depend on the mesh. The four-phonon rates are sampled at random, so the lifetime and share of a mode that is scattered mostly that way can be far off.", "Tunnelling between branches is in the conductivity, and is left out of the shares of the heat and of the medians.", "The heat capacity and the diffusivity too are the vibrations' alone.", "Wavevectors q are in the reciprocal axes of the conventional cell.", "The values leave out spin–orbit coupling.", "The remaining notes are on the crystal's structure and ground state.", "r²SCAN+U can choose the wrong magnetic order, or give one to a crystal that really has none."], "caution": "Some of these results are doubtful; see the notes after them.", "structure": {"cell": {"a": 4.986, "c": 13.943}, "sites": [["Cr", "3a", 0, 0, 0], ["Au", "3b", 0, 0, 0.5], ["F", "18f", 0.0271, 0.3546, 0.745]], "relaxed_in": "r²SCAN+U (U = 1 eV on Cr)", "starting_structure": "a guess, made by putting other elements into a structure that a learned potential had relaxed, and scaling its cell"}, "values": {"conductivity_W_per_m_K": 4.0, "conductivity_by_axis_W_per_m_K": {"a": 3.6, "b": 3.6, "c": 4.8}, "isotopically_pure_conductivity_W_per_m_K": 4.0, "conductivity_in_100_nm_grains_W_per_m_K": 3.1, "conductivity_by_axis_within_one_100_nm_grain_W_per_m_K": {"a": 2.8, "b": 2.8, "c": 3.8}, "frequency_below_which_heat_is_carried_in_100_nm_grains_cm-1": {"50%": 55, "90%": 121}, "percent_of_heat_by_the_lowest_three_branches_in_100_nm_grains": 89, "lattice_thermal_diffusivity_mm2_per_s": 1.3, "isochoric_heat_capacity_MJ_per_m3_K": 3.16, "heat_carriers": {"median_free_path_nm": 19, "median_speed_km_per_s": 3.1, "median_lifetime_ps": 6.1, "percent_of_heat_capacity_that_carries_half_the_heat": 1.1}, "frequency_below_which_heat_is_carried_cm-1": {"50%": 47, "90%": 91}, "percent_of_heat_by_frequency_cm-1": {"0 to 20": 15, "20 to 40": 27, "40 to 60": 25, "60 to 80": 18, "80 to 100": 7, "100 to 120": 1, "120 to 140": 1, "140 to 160": 1, "160 to 180": 0, "over 180": 5}, "percent_of_heat_by_branch": {"1": 39, "2": 34, "3": 19, "4": 1, "5": 1, "6": 1, "7 to 24": 6}, "modes_that_carry_the_most_heat": [{"branch": 1, "at": "q = (1/11, 0, 0)", "equivalent_wavevectors": 6, "frequency_cm-1": 14, "speed_km_per_s": 3.5, "lifetime_ps": 49, "percent_of_heat": 6.2}, {"branch": 2, "at": "q = (1/11, 0, 0)", "equivalent_wavevectors": 6, "frequency_cm-1": 19, "speed_km_per_s": 4.2, "lifetime_ps": 26, "percent_of_heat": 4.9}, {"branch": 3, "at": "q = (1/11, 0, 0)", "equivalent_wavevectors": 6, "frequency_cm-1": 27, "speed_km_per_s": 4.6, "lifetime_ps": 16, "percent_of_heat": 3.6}, {"branch": 2, "at": "q = (0, 1/11, 1/3)", "equivalent_wavevectors": 6, "frequency_cm-1": 23, "speed_km_per_s": 3.2, "lifetime_ps": 22, "percent_of_heat": 2.4}, {"branch": 1, "at": "q = (0, 1/11, 1/3)", "equivalent_wavevectors": 6, "frequency_cm-1": 18, "speed_km_per_s": 2.2, "lifetime_ps": 33, "percent_of_heat": 1.7}, {"branch": 1, "at": "q = (2/11, 0, 0)", "equivalent_wavevectors": 6, "frequency_cm-1": 28, "speed_km_per_s": 3.4, "lifetime_ps": 16, "percent_of_heat": 1.4}, {"branch": 3, "at": "q = (1/11, 0, 1/3)", "equivalent_wavevectors": 6, "frequency_cm-1": 42, "speed_km_per_s": 4.2, "lifetime_ps": 7.2, "percent_of_heat": 1.4}, {"branch": 2, "at": "q = (1/11, 0, 1/3)", "equivalent_wavevectors": 6, "frequency_cm-1": 35, "speed_km_per_s": 3.9, "lifetime_ps": 8.4, "percent_of_heat": 1.3}], "heat_capacity_weighted_anharmonic_linewidth_percent_of_frequency": 6.9, "cubic_forces_at_classical_thermal_displacements_percent_of_harmonic": 30, "four_phonon_percent_of_heat_carrying_phonons_scattering": 18, "tunnelling_percent_of_conductivity": 11}, "ground_state": {"method": "r²SCAN+U", "program": "dft", "energy_above_hull_meV_per_atom": 80, "magnetic_order": "ferrimagnetic"}, "notes_on_the_results": {"notes": ["The conductivity would be 20% higher without four-phonon scattering, and unchanged in the relaxation-time approximation.", "Our own correction for the longest sound waves, which phono3py's mesh samples poorly, gives 10% of the conductivity.", "The grains' walls are taken to scatter every phonon. The conductivity in grains includes 0.43 W/(m K) of tunnelling, which was calculated again with the walls' scattering added to the modes' widths. The values by axis within one grain include tunnelling.", "Tunnelling isn't calculated again for the mean values without four-phonon scattering and with one isotope of each element, but is held at 0.43 W/(m K).", "By the fitted force constants, the lowest optical mode at Γ is 148 cm⁻¹, with 100% of its kinetic energy on F; and the lowest mode of the waves that double the cell, at q = (0, 1/2, 1), is 64 cm⁻¹, with 68% of its kinetic energy on Au, 20% on F and 12% on Cr. A mode can be low because its atoms are heavy, so these shares needn't show which atom is held most loosely.", "At 600 K its phonons are strongly damped. Heat then also shifts their frequencies, which is left out, and can change the value by a third or more.", "A separate calculation of its harmonic spectrum, by frozen waves, found no imaginary mode at its own wavevectors.", "The remaining notes are on the crystal's structure and ground state.", "The crystal has moments on Au, which has no U, and in our tests on such compounds the gap in r²SCAN+U was typically a third of HSE06's."]}, "run_times": {"this_property": ["Drawing of randomly displaced supercells: 2 s on 4 vCPUs (AMD EPYC).", "r²SCAN+U single point, 158 runs (spin-polarised): from 9 s (40 atoms, 12 k-points) to 57 s (40 atoms, 50 k-points) on 16 vCPUs, summing to 43 min.", "r²SCAN+U single point, 16 runs (24 atoms, 18 k-points, spin-polarised): 20 to 26 s each on 4 vCPUs (AMD EPYC), summing to 6.3 min.", "PBEsol+U single point, 3 runs (8 atoms, spin-polarised): from 6 s (98 k-points) to 17 s (8×8×8 k-mesh) on 4 vCPUs (AMD EPYC), summing to 38 s.", "PBEsol+U relaxation (8 atoms, 6×6×6 k-mesh, spin-polarised, 8 steps): 19 s on 4 vCPUs (AMD EPYC).", "PBEsol+U single point with band energies (8 atoms, 432 k-points, bands at 248 k-points, spin-polarised): 10 s on 16 vCPUs (AMD EPYC).", "PBEsol+U single point with band energies (8 atoms, 432 k-points, bands at 53 k-points, spin-polarised): 18 s on 4 vCPUs (AMD EPYC).", "PBEsol+U DFPT permittivity and Born charges with their ground state (8 atoms, 6×6×6 k-mesh, further k-points of its own for the field's response, spin-polarised): 32 s on 16 vCPUs (AMD EPYC).", "phono3py and FourPhonon, phonon Boltzmann transport with three-phonon scattering and randomly sampled four-phonon processes, after a fit of force constants to given forces (8 atoms, 1,089 three-phonon q-points): 2.8 min on 16 vCPUs (Intel Xeon).", "Together these used 13 vCPU-hours."]}}